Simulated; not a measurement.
{"formula": "Y5As3", "space_group": "P6_3/mcm", "property": "relaxed structure and formation energy", "method": {"name": "r²SCAN", "program": "dft", "known_error": "On compounds other than oxides and halides in our tests, it missed measured formation enthalpies by 0.06 eV per atom and volumes by 1.6% on average. Its competing phases and elements may have used any of our builds. Put on one zero, their energies agreed within 0.13 meV per atom in nine of ten, but about one magnetic run in fifty ended in another state."}, "notes": ["A learned potential took the relaxation's first steps, and DFT finished it. No distortion of lower symmetry was looked for, except any that an order of spins or orbitals brings, so the crystal may be unstable against one.", "The hull is built from a list of measured and predicted phases of these elements, in the same method. Most of those were relaxed by a learned potential and then loosely by DFT, which in a few left the potential's cell as it was.", "In our tests the cohesive energies of 22 transition metals missed by 0.4 eV per atom on average, and a compound carries its elements' errors in proportion.", "The states at the Fermi level are averaged over about 0.1 eV.", "A label such as Y1 counts that element's sites, in the structure's order."], "caution": "Some of these results are doubtful; see the notes after them.", "values": {"formation_energy_eV_per_atom": -1.257, "energy_above_hull_meV_per_atom": 105, "cohesive_energy_eV_per_atom": 4.91, "band_gap_eV": 0.0, "states_at_fermi_level_per_eV_per_atom": 0.67, "unenhanced_sommerfeld_coefficient_mJ_per_K2_per_mol_of_atoms": 1.58, "density_g_per_cm3": 5.8, "volume_Å3_per_atom": 23.95, "magnetic_order": "antiferromagnetic", "kind_of_order_is_decided_in_this_method": false, "net_moment_μB_per_formula_unit": 0.0, "dimensions_of_bonding": 3, "is_polar": false, "nearest_neighbours_Å": {"Y–As": 2.88}, "neighbours": {"Y1": "6 As at 3.05 Å and 8 Y (2 at 3.06 and 6 at 3.58 Å) [YAs₆ octahedron, angles 73 to 97°]", "Y2": "5 As (2 at 2.88, 1 at 3.10 and 2 at 3.26 Å) and 10 Y (4 at 3.58, 2 at 3.70 and 4 at 3.73 Å)", "As": "9 Y at 2.88 to 3.26 Å"}, "lowest_mixture_of_other_formulas": [{"formula": "YAs", "space_group": "Fm-3m", "share_of_atoms": 0.75, "formation_energy_eV_per_atom": -1.816, "structure_is_from": "the Materials Project"}, {"formula": "Y", "share_of_atoms": 0.25}], "energy_above_that_mixture_meV_per_atom": 105}, "structure": {"cell": {"a": 8.51, "c": 6.111}, "sites": [["Y", "4d", "1/3", "2/3", 0], ["Y", "6g", 0.2512, 0, 0.25], ["As", "6g", 0.6152, 0, 0.25]], "relaxed_in": "r²SCAN", "before_relaxation": {"source": "a calculated one from the Open Quantum Materials Database", "space_group": "P6_3/mcm", "cell": {"a": 8.509, "c": 6.125}, "sites": [["Y", "4d", "1/3", "2/3", 0], ["Y", "6g", 0.2501, 0, 0.25], ["As", "6g", 0.6133, 0, 0.25]]}}, "notes_on_the_results": {"notes": ["Through its 6 As, Y1 shares faces with 8 Y, edges with 3 Y, and corners with 18 Y (Y–As–Y 125 to 143°). Through its 5 As, Y2 shares faces with 4 Y, edges with 6 Y, and corners with 16 Y (Y–As–Y 80 to 140°).", "The formation energy is relative to hcp Y (ferromagnetic in r²SCAN, unlike the real metal; the moments lower that metal by about 40 meV per Y atom) and black As (not its usual form).", "Another structure of this formula, one built by analogy with a form of Y₅Sb₃, in space group Pnma, lies 6 meV per atom below the crystal. That structure has a formation energy of −1.262 eV per atom and 24.6 Å³ per atom, and is listed with 32 atoms in its primitive cell. On its own mesh of k-points, that structure's gap is zero in r²SCAN.", "The relaxed crystal is itself among the listed phases, one built by analogy with a form of Y₅Sb₃.", "The magnetic order is undecided, since the lowest states are too close to rank with confidence. DFT often gives a metal weak moments that the real one lacks, so this one's may not be real."]}, "run_times": {"relaxation_and_ground_state": ["The learned potential PET-MAD, first guess at the structure, which DFT may not use (16 atoms): 10 s on 4 vCPUs (Intel Xeon).", "r²SCAN single point, 2 runs (16 atoms): 15 s (175 k-points, light settings) and 28 s (36 k-points, spin-polarised) on 4 vCPUs (Intel Xeon).", "r²SCAN single point, 18 runs (spin-polarised): from 12 s (16 atoms, 200 k-points, light settings) to 3.7 min (32 atoms, 144 k-points, light settings) on 16 vCPUs, summing to 21 min.", "r²SCAN relaxation (16 atoms, 150 k-points, spin-polarised, 5 steps): 35 s on 16 vCPUs (Intel Xeon).", "r²SCAN single point with band energies (16 atoms, 288 k-points, bands at 78 k-points, spin-polarised): 35 s on 16 vCPUs (AMD EPYC).", "Together these used 5.9 vCPU-hours."]}}